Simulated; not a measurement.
{"formula": "CuGaAlO4", "space_group": "P4_122", "property": "electronic permittivity and Born charges", "method": {"name": "HSE06 perturbation theory, with the ions held, on the structure from r²SCAN, in its magnetic order", "program": "dft", "known_error": "In our tests of HSE06 on 15 magnetic insulators, beside four in which it gave no value or didn't finish, the electronic permittivity was typically 6% from the measured one, and no crystal's mean error was much over 10%, except in two compounds of Eu, whose values were 20 and 51% too high."}, "notes": ["The indices and the reflectance, at normal incidence, hold well below the gap and above the vibrations, and the polarisability is by Clausius and Mossotti's relation. A single permittivity is a mean over directions, and the single index and the reflectance follow from the mean electronic permittivity. The principal indices are listed lowest first, and the birefringence is their spread.", "Tensors have x along a and y in the plane of a and b, and a Born tensor is that of the atom at its site's listed position, with a row for each direction of the field. An element's sites are numbered in the structure's order.", "The structure's stability wasn't tested in HSE06.", "The remaining notes are on the crystal's structure and ground state.", "r²SCAN can choose the wrong magnetic order, or give one to a crystal that really has none."], "caution": "Some of these results are doubtful; see the notes after them.", "values": {"electronic_permittivity": 3.74, "refractive_index": 1.93, "principal_refractive_indices": [1.874, 1.963, 1.963], "birefringence": 0.09, "reflectance_below_the_gap": 0.101, "electronic_polarisability_Å3_per_formula_unit": 7.78, "electronic_permittivity_tensor": [[3.85, 0, 0], [0, 3.85, 0], [0, 0, 3.51]], "born_charges_e": [{"site": "Cu", "mean": 2.05, "tensor": [[2.24, 0, -0.03], [0, 1.98, 0], [0.06, 0, 1.92]]}, {"site": "Ga", "mean": 3.03, "tensor": [[3.09, 0.04, -0.18], [0.04, 3.09, 0.18], [0.05, -0.05, 2.92]]}, {"site": "Al", "mean": 3.05, "tensor": [[3.24, 0, 0.12], [0, 2.77, 0], [-0.02, 0, 3.13]]}, {"site": "O1", "mean": -1.98, "tensor": [[-2.16, 0.02, -0.32], [0.11, -1.9, 0.05], [-0.4, 0.04, -1.89]]}, {"site": "O2", "mean": -2.08, "tensor": [[-1.85, -0.06, -0.03], [-0.02, -2.29, -0.31], [0.06, -0.27, -2.1]]}]}, "structure": {"cell": {"a": 5.679, "c": 8.469}, "sites": [["Cu", "4a", 0, 0.2426, 0], ["Ga", "4c", 0.256, 0.256, 0.375], ["Al", "4b", 0.5, 0.2455, 0], ["O", "8d", 0.0217, 0.2653, 0.7357], ["O", "8d", 0.2646, 0.4823, 0.985]], "relaxed_in": "r²SCAN", "starting_structure": "a calculated one from the Open Quantum Materials Database"}, "ground_state": {"method": "r²SCAN", "program": "dft", "energy_above_hull_meV_per_atom": 30, "magnetic_order": "antiferromagnetic"}, "notes_on_the_results": {"notes": ["Where the gap without exact exchange is narrow or closed, as it is here, HSE06's electronic permittivity can be far off.", "The remaining notes are on the crystal's structure and ground state.", "Without a U, the gap in r²SCAN of a compound with moments on an open d shell can be several times too narrow."]}, "run_times": {"this_property": ["HSE06 single point (56 atoms, 3×3×3 k-mesh, spin-polarised): 5.5 min on 16 vCPUs (Intel Xeon).", "HSE06 DFPT permittivity and Born charges with their ground state (56 atoms, 3×3×3 k-mesh, further k-points of its own for the field's response, spin-polarised): 26 min on 32 vCPUs (Intel Xeon).", "Together these used 15 vCPU-hours."]}}